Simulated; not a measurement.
{"formula": "CrIrO4", "space_group": "P2/c", "property": "band gap", "method": {"name": "HSE06, without phonons or spin–orbit coupling", "program": "dft", "known_error": "In our tests HSE06 and r²SCAN disagreed on which magnets are half-metals, as on Co₂MnSi and Co₂FeSi, and we have no test of one spin's gap against measurement."}, "notes": ["HSE06 exaggerates a metal's splitting of the spins, and can make a half-metal of one that really has no such gap, or no moments.", "The calculation keeps the crystal's symmetry, so it could miss a gap that needs orbitals or charges to order, or atoms to pair.", "Spin–orbit coupling, which is left out, can open a gap in a partly filled 4d or 5d shell.", "An atomic sphere holds only a third to three quarters of a 4d or 5d ion's spin.", "The remaining notes are on the crystal's structure and ground state.", "The magnetic orders were compared without spin–orbit coupling, which is strong on Ir, and can change which is lowest.", "r²SCAN+U can choose the wrong magnetic order, or give one to a crystal that really has none."], "caution": "The crystal's structure or ground state is in some doubt; see the notes after the results.", "structure": {"cell": {"a": 4.32, "b": 5.537, "c": 5.065, "beta": 90.78}, "sites": [["Cr", "2e", 0, 0.1392, 0.25], ["Ir", "2f", 0.5, 0.6472, 0.25], ["O", "4g", 0.2328, 0.1138, 0.581], ["O", "4g", 0.2626, 0.382, 0.0807]], "relaxed_in": "r²SCAN+U (U = 1 eV on Cr)", "starting_structure": "a calculated one from the Open Quantum Materials Database"}, "values": {"band_gap_eV": 0.0, "gap_of_one_spin_eV": 3.54, "sizes_of_the_largest_moments_within_atomic_spheres_μB": {"Cr": 2.29, "Ir": 0.67, "O": 0.21}}, "ground_state": {"method": "r²SCAN+U", "program": "dft", "energy_above_hull_meV_per_atom": 63, "band_gap_eV": 0.0, "band_gap_with_spin_orbit_eV": 0.0, "magnetic_order": "ferrimagnetic"}, "notes_on_the_results": {"notes": ["It is a half-metal in HSE06: the minority spin has a gap of 3.54 eV, with the Fermi level about 0.6 eV above the gap's lower edge.", "In r²SCAN+U it isn't a half-metal.", "The remaining notes are on the crystal's structure and ground state.", "The crystal's relaxation began in space group P-1 with 12 atoms in the primitive cell, and ended within 0.03 Å of the higher symmetry of space group P2/c.", "The crystal lies 63 meV per atom above another structure of this formula, one from the Materials Project in space group Cmmm.", "The crystal comes out as a metal with its U, which suits insulators: a U favours moments, and an order of charges or orbitals that would open a gap can be missed.", "Spin–orbit coupling takes the ground state's density of states at the Fermi level from 0.33 to 0.40 per eV per atom."]}, "run_times": {"this_property": ["HSE06 single point with band energies, 2 runs (12 atoms, 126 k-points, bands at 17 k-points, spin-polarised): 2.1 to 2.6 min each on 16 vCPUs (Intel Xeon).", "PBEsol+U single point, 8 runs (12 atoms, 24 k-points, spin-polarised): 7 to 12 s each on 4 vCPUs (Intel Xeon), summing to 80 s.", "PBEsol+U search for the lowest filling of the orbitals (12 atoms, 24 k-points, spin-polarised, light settings): 14 s on 4 vCPUs (Intel Xeon).", "Together these used 82 vCPU-minutes."]}}